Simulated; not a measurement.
{"formula": "Cs3GaTe4", "space_group": "Imm2", "property": "orbital make-up of the electronic states", "method": {"name": "r²SCAN+rVV10, with Löwdin's projections of the states", "program": "our DFT code", "known_error": "In our tests on 61 crystals, our DFT code and VASP agreed within 0.05 eV on a centre and 1 point on a share nine times in ten, but another choice of orbitals often changes a share by 10 to 60% of itself, and typically moves a centre by 0.1 eV, or by 0.3 for an early metal's d and 0.7 for a metal's p."}, "notes": ["Our DFT code projects the states on free atoms' orbitals, made orthogonal by Löwdin's method, and our own script averages over energy, so counts and shares are approximate.", "A shell's centre is the mean energy of the middle 80% of its filled states, over all its element's atoms, and its marks are the means around their 10% and 90% points. Its count includes its share of the bonds, so a formally empty shell has one too.", "Energies are from the Fermi level, and states are counted down to −17 eV. A shell may have gaps between its marks, so its centre is a mean and needn't be a level. Weight in a distant band can pull a mark far out, and the centre too.", "Densities of states are of both spins, and are converged to about 5%, except beside narrow peaks and in dips. Those at the Fermi level are averaged over about 0.1 eV, so beside a steep edge they take in its tail.", "The empty d shell of Cs isn't projected on, though those of Ca, Sr and Ba are. So the other atoms' figures take in part of that weight, and can read up to about a fifth higher than they would beside one of those three.", "The rest of the states lies in shells that aren't named, such as most elements' outer s, or in no orbital, as between the atoms. Most metals' empty p shells aren't projected on, so their neighbours' counts and shares take in part of that weight.", "These states are calculated without spin–orbit coupling, which would split Cs 5p and Te 5p."], "structure": {"cell": {"a": 6.172, "b": 15.965, "c": 7.682}, "sites": [["Cs", "2a", 0, 0, 0], ["Cs", "4d", 0, 0.2845, 0.1138], ["Ga", "2b", 0, 0.5, 0.7616], ["Te", "4c", 0.2359, 0, 0.5423], ["Te", "4d", 0, 0.3587, 0.603]], "relaxed_in": "r²SCAN+rVV10", "starting_structure": "a calculated one from the Alexandria database"}, "values": {"filled_shells": {"Cs 5p": {"electrons_per_atom": 6.0, "centre_eV": -8.46, "lower_mark_eV": -8.6, "upper_mark_eV": -8.3}, "Ga 4s": {"electrons_per_atom": 1.1, "centre_eV": -6.7, "lower_mark_eV": -11.3, "upper_mark_eV": -4.5}, "Ga 4p": {"electrons_per_atom": 2.0, "centre_eV": null, "lower_mark_eV": null, "upper_mark_eV": -1.6}, "Te 5s": {"electrons_per_atom": 1.8, "centre_eV": -10.16, "lower_mark_eV": -11.8, "upper_mark_eV": -6.9}, "Te 5p": {"electrons_per_atom": 4.7, "centre_eV": -1.38, "lower_mark_eV": -4.0, "upper_mark_eV": -0.3}}, "states_at_the_fermi_level_per_eV_per_atom": 0.4, "mean_states_per_eV_per_atom_in_ranges_from_the_fermi_level": {"−1.5 to 0 eV": 0.89, "−0.3 to 0 eV": 0.66, "0 to 0.3 eV": 0.14, "0 to 1.5 eV": 0.066}, "shares_at_the_fermi_level_percent": {"Te 5p": 95, "Te 5s": 2, "the rest": 3}, "states_at_the_fermi_level_per_eV_per_atom_of_its_element": {"Ga 4s": 0.001, "Ga 4p": 0.007, "Te 5s": 0.014, "Te 5p": 0.77}}, "ground_state": {"method": "r²SCAN+rVV10", "program": "our DFT code", "energy_above_hull_meV_per_atom": 97, "magnetic_order": "none"}, "notes_on_the_results": {"notes": ["Part of Ga 4p lies far down, among the s bands, which pull its lower mark down to −10.4 eV, and can pull its centre too, which comes out at −4.53 eV, so neither is given as a value.", "Within 1.5 eV of the Fermi level the density of states, per eV and atom and averaged over about 0.1 eV, is highest (1.69) at −0.55 eV. It stays above half of that from −0.97 to −0.23 eV. Within 1.5 eV of the Fermi level it is lowest (0.037) at −1.15 eV."]}, "run_times": {"this_property": ["Our DFT code, r²SCAN+rVV10 single point with density of states (8 atoms, 6×6×6 k-mesh, 12×12×12 k-mesh for the density of states): 2.6 min on 16 vCPUs (Intel Xeon)."]}}